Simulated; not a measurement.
{"compound": "Ti(C13H21)Cl3", "formula": "C13H21Cl3Ti", "g_per_mol": 331.5, "ligands_with_charges_guessed_from_their_bond_lengths": {"C13H21": "CCCC[c-]1c(C)c(C)c(C)c1C, bound by 5 C", "Cl": "[Cl-], bound by 1 Cl"}, "crystal": "The start is a measured structure (at 295 K, Su et al., 2007, doi:10.1107/S1600536807016649; COD 2213378). As it's used here, it's in Pbca and is made of molecules, with 8 C13H21Cl3Ti in a primitive cell.", "method": "Plane-wave PAW DFT in VASP 6.6.1, at 520 eV, without spin–orbit coupling. rev-vdW-DF2 relaxed the crystal, with its cell and in its starting symmetry unless a mode at Γ proved clearly unstable, and the free molecule. r²SCAN-D4, r²SCAN+rVV10 and, in all but the dearest crystals, PBE0-D4 are single points on those structures. The compound is taken to stay this crystal and to evaporate whole: melting, other crystal forms, the loss of a ligand and decomposition weren't calculated, so a value doesn't show that it can be sublimed. Each molecule is in a cube that keeps it over 9 Å from its images, with a dipole correction. The crystal's k-mesh is 2×1×1 for its energies, in a primitive cell of 13.1×15.0×15.5 Å, and repeats over at least 10.5 Å for its relaxation. PBE0's exact exchange is cut off at 7 Å in both phases. No larger or smaller molecule was tried in the vapour. Its vibrations weren't calculated, so it has no vapour pressure, and the crystal's stability is untested.", "known_errors": ["In a check against measurements, rev-vdW-DF2 met our marks for enthalpies and temperatures, but missed our mark for changes between like compounds. They're mostly halides, carbonyls, cyclopentadienyls and β-diketonates, with no amide or alkoxide. Some vibrations, single points and gases' shapes were redone after its first scores.", "On 69 measured crystals the enthalpy's mean error was 13% in rev-vdW-DF2, 13% in r²SCAN-D4, 19% in r²SCAN+rVV10 and 11% in PBE0-D4, with biases of +8%, +3%, +17% and +3%. Part of that is the measurements', as two of one compound differ by 13% on average, in the 39 that have several. In rev-vdW-DF2 the change between 92 like pairs was off by 14 kJ/mol (81% of its mean size), with the right sign in 40 of the 53 changes of 10 kJ/mol or more.", "On 29, the kelvins at which a measured pressure is reached were off by 8%, 12%, 8% and 12%, in that order of methods, and the pressures by a mean 1.0, 1.6, 1.0 and 1.7 powers of ten. For the 16 metal-organics, hypothetical packings included, log10 of the calculated pressure over the measured one averaged +1.2, +1.9, +0.1 and +2.4, and 9 M(acac)3's entropies of sublimation were 12 to 20% too high, which r²SCAN+rVV10's high enthalpies offset.", "Hypothetical packings were off by 24% in 25 enthalpies and 15% in 6 temperatures, in rev-vdW-DF2. The worst temperature, ZrBr4's, was off by -44%.", "A second DFT program, our DFT code, repeated 44 early crystals' static energies on the same structures. It differed by a mean 1.5% in r²SCAN+rVV10, but was always lower in rev-vdW-DF2: by 4 to 7% for compounds with carbon, and by up to 18% for halides.", "In small crystals, 680 eV (six tested) or finer grids (five) moved the static energies by 0.6% at most. Another 3 Å on the least vacuum and the mesh's least repeat (eleven) moved them by up to 0.3%, or 2% in SbI3. A larger cell for the vibrations moved six crystals' entropies by up to 1.6%, and their lowest optical modes by up to 7%, but in 39 whose first cell had forces of over 0.04 eV/Å it moved the entropy by up to 6%, and in 17 of those a low mode by 10 to 58%. ", "For a random 30 early molecules of over 35 atoms, a longer search of the gas's shapes, from another seed, gained at most 0.6 kJ/mol (0.3% of the static energy). "], "spin": {"net_unpaired_electrons": "0", "about": "No other spin of the crystal's own molecule was calculated."}, "sublimation": [{"change": "Ti(C13H21)Cl3, crystal → Ti(C13H21)Cl3, gas", "static_energy_kJ_per_mol": {"rev-vdW-DF2": 130.2, "r²SCAN-D4": 113.4, "r²SCAN+rVV10": 133.4, "PBE0-D4": 111.4, "range": "22.0 kJ/mol, 18% of their mean size"}, "enthalpy_at_298_K_kJ_per_mol_guessed_as_2RT_less": {"rev-vdW-DF2": 125.3, "r²SCAN-D4": 108.4, "r²SCAN+rVV10": 128.5, "PBE0-D4": 106.5, "range": "22.0 kJ/mol, 19% of their mean size"}}], "parts_of_the_first_static_energy_kJ_per_mol": {"parting_the_rigid_molecules_in_rev-vdW-DF2": 133.6, "their_relaxing_in_the_gas_in_rev-vdW-DF2": -3.4, "the_D4_term_of_r²SCAN-D4": 65.0, "the_D4_term_of_PBE0-D4": 109.7}, "in_rev-vdW-DF2": {"mean_bonds_Å": {"measured": {"Ti–Cl": 2.243, "Ti–C": 2.356}, "relaxed_crystal": {"Ti–Cl": 2.25, "Ti–C": 2.359}, "gas": {"Ti–Cl": 2.237, "Ti–C": 2.372}}, "crystal": {"density_g_per_cm3": 1.447, "short_contacts_between_molecules_Å": {"Cl···H": 2.69, "Cl···C": 3.41, "H···H": 2.28, "Ti···C": 4.38}, "space_group": "Pbca", "hall_symbol": "-P 2ac 2ab", "cell_Å_and_degrees": [13.062, 15.049, 15.484, 90.0, 90.0, 90.0], "fractional_sites": "Ti 0.0262 0.0329 0.7418; Cl 0.1295 0.1523 0.7407; Cl 0.0901 0.9482 0.6351; Cl 0.0721 0.9562 0.8608; C 0.6329 0.2149 0.5080; C 0.8329 0.8883 0.7710; C 0.8508 0.0527 0.9059; C 0.8560 0.9646 0.5849; C 0.9001 0.2245 0.7997; C 0.7291 0.1640 0.5345; C 0.8117 0.2242 0.5729; C 0.9101 0.1744 0.5995; C 0.8562 0.9832 0.7509; C 0.8672 0.0551 0.8105; C 0.8703 0.0175 0.6656; C 0.8897 0.1335 0.7620; C 0.8921 0.1104 0.6723; H 0.5983 0.2484 0.5643; H 0.5744 0.1703 0.4804; H 0.6501 0.2665 0.4593; H 0.7529 0.8733 0.7531; H 0.8425 0.8733 0.8399; H 0.8822 0.8426 0.7341; H 0.9047 0.0964 0.9404; H 0.7724 0.0759 0.9204; H 0.8592 0.9854 0.9324; H 0.8841 0.8962 0.5926; H 0.8952 0.9945 0.5293; H 0.7735 0.9608 0.5698; H 0.8237 0.2495 0.8184; H 0.9332 0.2719 0.7534; H 0.9479 0.2248 0.8583; H 0.7080 0.1123 0.5820; H 0.7613 0.1288 0.4780; H 0.7805 0.2597 0.6296; H 0.8327 0.2759 0.5253; H 0.9413 0.1388 0.5429; H 0.9685 0.2234 0.6190"}, "gas": {"Ti(C13H21)Cl3": {"search": "The learned potential OrbMol-v2 relaxed 32 shaken starts, with any groups turned, and no other isomer tried. DFT relaxed the shape that it has in the crystal's start, and the potential's lowest. They ended within 0.3 kJ/mol. One ring was then turned halfway to its next atom and it was relaxed again, which gained under 0.3 kJ/mol, if anything.", "ligand_atoms_at_bonding_distance": "Ti has 5 C and 3 Cl", "dipole_D": 5.79, "structure_Å": "Ti -0.677 -0.594 0.816; Cl 0.614 -1.111 2.566; Cl -0.932 -2.547 -0.245; Cl -2.680 -0.199 1.732; C 3.688 1.524 -4.016; C -2.481 1.791 -0.911; C -0.666 2.738 1.545; C -0.832 -0.299 -2.613; C 2.169 1.334 1.252; C 2.596 0.770 -3.258; C 3.117 0.112 -1.981; C 2.047 -0.677 -1.201; C -1.115 1.284 -0.576; C -0.292 1.726 0.508; C -0.367 0.341 -1.344; C 0.971 1.069 0.400; C 0.919 0.193 -0.731; H 4.124 2.321 -3.391; H 3.298 1.992 -4.931; H 4.507 0.847 -4.308; H -2.406 2.636 -1.617; H -3.014 2.144 -0.018; H -3.099 1.016 -1.386; H -0.161 2.542 2.502; H -0.373 3.751 1.218; H -1.748 2.745 1.731; H -1.901 -0.551 -2.574; H -0.280 -1.223 -2.829; H -0.681 0.393 -3.460; H 2.725 2.202 0.855; H 2.854 0.475 1.271; H 1.892 1.562 2.290; H 1.775 1.465 -3.004; H 2.155 -0.004 -3.912; H 3.552 0.888 -1.324; H 3.943 -0.577 -2.234; H 1.652 -1.488 -1.834; H 2.522 -1.168 -0.334"}}}, "run_times": ["r²SCAN single point on a molecule, to choose its spin, in VASP (38 atoms): 82 s on 16 vCPUs (AMD EPYC).", "rev-vdW-DF2 relaxation of a crystal and its cell in VASP (304 atoms): 1,923 s on 32 vCPUs (AMD EPYC).", "single points on a crystal, up to r²SCAN+rVV10, in VASP (304 atoms): 1,394 s on 32 vCPUs (AMD EPYC).", "single points on a crystal, up to PBE0, in VASP (304 atoms): 4,671 s on 32 vCPUs (AMD EPYC).", "rev-vdW-DF2 single point on a molecule in its crystal's shape, in VASP (38 atoms): 96 s on 16 vCPUs (Intel Xeon).", "a search of a molecule's shapes, with the learned potential OrbMol-v2 (38 atoms): 130 s on 8 vCPUs (AMD EPYC).", "rev-vdW-DF2 relaxation of a molecule in VASP, 3 runs (38 atoms): 676 to 1,087 s each on 16 vCPUs (AMD EPYC).", "single points on a molecule, up to r²SCAN+rVV10, in VASP (38 atoms): 372 s on 16 vCPUs (Intel Xeon).", "single points on a molecule, up to PBE0, in VASP (38 atoms): 242 s on 16 vCPUs (AMD EPYC)."]}